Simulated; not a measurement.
{"material": "amorphous Al₀.₆B₀.₄O₀.₉₁N₀.₃₉ on Ge", "family": "amorphous insulators on silicon, germanium and other cubic channels", "design": {"channel": "Ge", "host": "Al", "guest": "B", "share": 0.4, "nitrogen": 0.3}, "what": "one periodic stack of amorphous Al₀.₆B₀.₄O₀.₉₁N₀.₃₉ and Ge(001), with two interfaces", "formula": "Al43B29Ge88N32O76", "method": "A stack is periodic, with two abrupt interfaces on Ge(001), and has no native oxide, interlayer, hydrogen or fixed charge. The insulator has just enough extra anions to take the electrons of the faces' cut bonds. The insulator was melted and quenched between the faces by the learned potential PET-MAD, with every mass set to 25 u, under restraints that keep the channel whole, its back bonds free of anions, the anions apart and the film unpolarised. Then r²SCAN relaxed it for up to about eight steps at one k-point, with the channel's inner planes held, and lined up the two sides by the potentials at their atoms. The insulator's edges are medians over 6 cells of the glass alone, which PET-MAD quenched and r²SCAN relaxed. They are from PBE0 with 1/ε∞ of exact exchange, in one snapshot of PET-MAD's zero-point and 300 K vibrations. The channel's edges are HSE06's at r²SCAN's lattice, with the valence edge raised as spin–orbit coupling raises r²SCAN's. The code is our DFT code, but for the channel's lattice and spin–orbit shift and the glass's ε∞, which are VASP's.", "check_against_measurements": {"summary": "This method failed its check, against internal photoemission from one group on 12 channels and photoemission from seven groups on silicon. Between channels, a change in the insulator's conduction edge over the channel's valence edge was 0.68 eV off (root mean square), where 0.5 was allowed and predicting no change gives 0.70. A change of insulator was 0.69 eV off for electrons, against 0.64, and 0.87 for holes, against 0.92. Without silica, both were about twice as far off as predicting no change. Against internal photoemission, the conduction edges of insulators other than silica lay 0.5 eV too low on silicon, on average, and 0.5 eV too high on germanium. Barriers for holes were 0.7 eV too high on average, and Al₂O₃'s and HfO₂'s on silicon 0.9 to 2.3 eV too high. Nine of the alloy channels weren't compared, SiGe among them. The channel's gap, which the barrier for electrons subtracts, is unchecked, as are the density, the permittivity and the bonds.", "properties": {}}, "caveats": ["The potential feels no long-range field, and it sets where the ions near the interface end up, and so the interface's dipole. Melting eight pairs again in r²SCAN moved their mean barriers by up to 0.7 eV, and the standard errors leave that out.", "A stack has a gap if r²SCAN gives it over 0.3 eV at its one k-point. The others are averaged in, and the mean is unsound if they are the majority.", "By our own rule, a cell is partly crystallised if its cations' strongest Bragg peak is over half a perfect crystal's. Glassy ones have 0.15 to 0.4 of it, and some lie between.", "The hybrid's gaps of these glasses can miss those of real films by about 2 eV either way. Silica's is 9.9 eV against a measured 8.9 (Afanas'ev and Stesmans, 2000)."], "against_photoemission": "This very pair wasn't compared. In the check's Al₂O₃ on Ge, the insulator's conduction edge over the channel's valence edge is 0.58 eV above one group's measured value, and the barrier for holes is 0.48 eV above what follows from that group's gap of the insulator. Nitrogen moves the valence edge, and this design may miss by another amount.", "this_stack": {"electron_barrier_ev": null, "hole_barrier_ev": null, "r2scan_gap_at_one_k_point_ev": 0.17}, "mean_of_all_stacks": {"electron_barrier_ev": null, "hole_barrier_ev": null, "percent_with_a_gap": 0.0}, "partly_crystallised": false, "strongest_bragg_peak_of_the_cations": 0.164, "mean_atom_of_the_channel_faces": {"bonds_to_insulator_anions": 1.938, "bonds_to_insulator_cations": 0.125, "bonds_along_the_face": 0.125, "share_with_under_four_bonds": 0.0}, "largest_force_left_ev_angstrom": 0.081, "quench_ps": 13.8, "structure_from_learned_potential": {"lattice_angstrom": [[11.361, 0.0, 0.0], [0.0, 11.361, 0.0], [0.0, 0.0, 33.287]], "sites_fractional": [["Ge", 0.9864, 0.985, 0.4235], ["Ge", 0.2732, 0.2708, 0.4204], ["Ge", 0.9677, 0.4779, 0.4455], ["Ge", 0.2727, 0.7709, 0.4245], ["Ge", 0.4815, 0.9888, 0.4306], ["Ge", 0.7629, 0.2579, 0.4185], ["Ge", 0.4944, 0.4781, 0.4324], ["Ge", 0.7791, 0.7851, 0.417], ["Ge", 0.1157, 0.3905, 0.3902], ["Ge", 0.3803, 0.1208, 0.3829], ["Ge", 0.1259, 0.8726, 0.3831], ["Ge", 0.3796, 0.6191, 0.3871], ["Ge", 0.6155, 0.3691, 0.3826], ["Ge", 0.8819, 0.1241, 0.38], ["Ge", 0.6222, 0.8895, 0.383], ["Ge", 0.8812, 0.6149, 0.3892], ["Ge", 0.0069, 0.2562, 0.3423], ["Ge", 0.2486, 0.9999, 0.3414], ["Ge", 0.9996, 0.7439, 0.3429], ["Ge", 0.2494, 0.5013, 0.3437], ["Ge", 0.4977, 0.2466, 0.3398], ["Ge", 0.7511, 0.0039, 0.3398], ["Ge", 0.5023, 0.7495, 0.3431], ["Ge", 0.7478, 0.5004, 0.3436], ["Ge", 0.125, 0.125, 0.2986], ["Ge", 0.375, 0.375, 0.2986], ["Ge", 0.125, 0.625, 0.2986], ["Ge", 0.375, 0.875, 0.2986], ["Ge", 0.625, 0.125, 0.2986], ["Ge", 0.875, 0.375, 0.2986], ["Ge", 0.625, 0.625, 0.2986], ["Ge", 0.875, 0.875, 0.2986], ["Ge", 0.0, 0.0, 0.256], ["Ge", 0.25, 0.25, 0.256], ["Ge", 0.0, 0.5, 0.256], ["Ge", 0.25, 0.75, 0.256], ["Ge", 0.5, 0.0, 0.256], ["Ge", 0.75, 0.25, 0.256], ["Ge", 0.5, 0.5, 0.256], ["Ge", 0.75, 0.75, 0.256], ["Ge", 0.125, 0.375, 0.2133], ["Ge", 0.375, 0.125, 0.2133], ["Ge", 0.125, 0.875, 0.2133], ["Ge", 0.375, 0.625, 0.2133], ["Ge", 0.625, 0.375, 0.2133], ["Ge", 0.875, 0.125, 0.2133], ["Ge", 0.625, 0.875, 0.2133], ["Ge", 0.875, 0.625, 0.2133], ["Ge", 0.0, 0.25, 0.1707], ["Ge", 0.25, 0.0, 0.1707], ["Ge", 0.0, 0.75, 0.1707], ["Ge", 0.25, 0.5, 0.1707], ["Ge", 0.5, 0.25, 0.1707], ["Ge", 0.75, 0.0, 0.1707], ["Ge", 0.5, 0.75, 0.1707], ["Ge", 0.75, 0.5, 0.1707], ["Ge", 0.125, 0.125, 0.128], ["Ge", 0.375, 0.375, 0.128], ["Ge", 0.125, 0.625, 0.128], ["Ge", 0.375, 0.875, 0.128], ["Ge", 0.625, 0.125, 0.128], ["Ge", 0.875, 0.375, 0.128], ["Ge", 0.625, 0.625, 0.128], ["Ge", 0.875, 0.875, 0.128], ["Ge", 0.0007, 0.0019, 0.0834], ["Ge", 0.2462, 0.2554, 0.0844], ["Ge", 0.9976, 0.5021, 0.0839], ["Ge", 0.2565, 0.748, 0.0839], ["Ge", 0.4978, 0.9988, 0.0862], ["Ge", 0.7601, 0.2533, 0.0839], ["Ge", 0.501, 0.5012, 0.0854], ["Ge", 0.7433, 0.761, 0.0879], ["Ge", 0.1232, 0.3818, 0.0375], ["Ge", 0.3764, 0.1251, 0.0463], ["Ge", 0.1379, 0.8807, 0.0436], ["Ge", 0.3926, 0.6344, 0.0386], ["Ge", 0.631, 0.3804, 0.0438], ["Ge", 0.8982, 0.1467, 0.0374], ["Ge", 0.6283, 0.8867, 0.0423], ["Ge", 0.8613, 0.6321, 0.0483], ["Ge", 0.0513, 0.2474, 0.9827], ["Ge", 0.2314, 0.0305, 0.9964], ["Ge", 0.9954, 0.7509, 0.0092], ["Ge", 0.3047, 0.462, 0.0039], ["Ge", 0.5168, 0.237, 0.0046], ["Ge", 0.7227, 0.0607, 0.0055], ["Ge", 0.5551, 0.7287, 0.996], ["Ge", 0.7087, 0.5509, 0.0039], ["O", 0.7232, 0.779, 0.4693], ["O", 0.7995, 0.8042, 0.7106], ["B", 0.9439, 0.3167, 0.7897], ["O", 0.8567, 0.6149, 0.7514], ["Al", 0.6059, 0.0398, 0.7739], ["Al", 0.2732, 0.4272, 0.854], ["Al", 0.4088, 0.3401, 0.6352], ["N", 0.3417, 0.9275, 0.538], ["B", 0.9426, 0.9057, 0.8838], ["O", 0.3845, 0.4303, 0.5739], ["O", 0.0152, 0.7883, 0.5688], ["B", 0.2673, 0.3798, 0.5748], ["O", 0.9662, 0.1227, 0.6209], ["B", 0.6446, 0.4807, 0.5075], ["O", 0.538, 0.809, 0.9467], ["N", 0.44, 0.3319, 0.7685], ["Al", 0.9489, 0.149, 0.8985], ["Al", 0.275, 0.6224, 0.9186], ["Al", 0.7475, 0.7244, 0.7528], ["B", 0.0865, 0.3005, 0.8924], ["O", 0.0241, 0.2425, 0.4929], ["B", 0.6419, 0.8473, 0.9284], ["O", 0.7103, 0.1929, 0.4616], ["O", 0.4632, 0.058, 0.7523], ["Al", 0.4229, 0.6293, 0.6462], ["Al", 0.4009, 0.3988, 0.7137], ["B", 0.277, 0.9632, 0.8732], ["N", 0.1293, 0.9186, 0.6116], ["O", 0.1368, 0.1669, 0.5892], ["O", 0.1212, 0.629, 0.9095], ["N", 0.6221, 0.1483, 0.9734], ["Al", 0.7112, 0.934, 0.694], ["Al", 0.5826, 0.3118, 0.7915], ["B", 0.1056, 0.976, 0.9255], ["N", 0.2105, 0.9396, 0.9077], ["N", 0.9925, 0.9945, 0.9039], ["B", 0.9267, 0.8386, 0.5492], ["Al", 0.2659, 0.8743, 0.8009], ["B", 0.3247, 0.2731, 0.7681], ["N", 0.4493, 0.6785, 0.5958], ["B", 0.826, 0.4866, 0.5102], ["Al", 0.2937, 0.3026, 0.5028], ["O", 0.0764, 0.201, 0.8657], ["N", 0.8954, 0.4183, 0.7708], ["N", 0.949, 0.4765, 0.5032], ["N", 0.397, 0.7393, 0.6828], ["N", 0.8822, 0.8241, 0.8657], ["O", 0.7096, 0.5415, 0.8975], ["O", 0.7915, 0.1682, 0.8927], ["O", 0.426, 0.4765, 0.6623], ["O", 0.9901, 0.8403, 0.7887], ["Al", 0.533, 0.9888, 0.866], ["Al", 0.3471, 0.8803, 0.9337], ["O", 0.0666, 0.3024, 0.7869], ["N", 0.4153, 0.3522, 0.9853], ["O", 0.0674, 0.757, 0.71], ["N", 0.0224, 0.2626, 0.9298], ["Al", 0.4275, 0.8912, 0.6676], ["O", 0.1588, 0.9338, 0.7662], ["O", 0.3655, 0.3086, 0.8597], ["O", 0.2265, 0.7544, 0.8282], ["O", 0.8119, 0.0407, 0.8275], ["Al", 0.3039, 0.1651, 0.6988], ["Al", 0.0879, 0.0372, 0.6449], ["O", 0.0263, 0.6209, 0.827], ["Al", 0.5985, 0.1365, 0.589], ["B", 0.7778, 0.4493, 0.7861], ["N", 0.2493, 0.4873, 0.8021], ["O", 0.5012, 0.3857, 0.9191], ["O", 0.337, 0.5532, 0.5139], ["N", 0.8776, 0.2299, 0.8118], ["B", 0.3957, 0.9653, 0.742], ["O", 0.7434, 0.8033, 0.9478], ["O", 0.0662, 0.0556, 0.463], ["O", 0.9727, 0.2924, 0.5737], ["O", 0.6786, 0.4066, 0.7686], ["O", 0.7899, 0.0063, 0.958], ["O", 0.3654, 0.3626, 0.4556], ["O", 0.5048, 0.0469, 0.4782], ["O", 0.9161, 0.8599, 0.9825], ["B", 0.0944, 0.1656, 0.4752], ["O", 0.7446, 0.3905, 0.5079], ["O", 0.4684, 0.7312, 0.8432], ["B", 0.9056, 0.1052, 0.81], ["Al", 0.6537, 0.4951, 0.8517], ["B", 0.4413, 0.6166, 0.8494], ["N", 0.1287, 0.409, 0.878], ["N", 0.5921, 0.5348, 0.47], ["Al", 0.039, 0.3549, 0.5298], ["Al", 0.5023, 0.2869, 0.8787], ["N", 0.2397, 0.7258, 0.4777], ["B", 0.0461, 0.9432, 0.7857], ["Al", 0.1546, 0.4132, 0.7611], ["O", 0.3866, 0.912, 0.6161], ["Al", 0.628, 0.6822, 0.4937], ["O", 0.8695, 0.9472, 0.5653], ["Al", 0.1701, 0.8908, 0.7151], ["Al", 0.4509, 0.5851, 0.5517], ["N", 0.2575, 0.3129, 0.7313], ["Al", 0.4328, 0.7068, 0.7335], ["O", 0.6312, 0.331, 0.8482], ["B", 0.0421, 0.8263, 0.608], ["O", 0.893, 0.7986, 0.5133], ["Al", 0.2634, 0.9269, 0.5853], ["N", 0.3171, 0.9846, 0.7058], ["Al", 0.92, 0.7395, 0.8199], ["O", 0.7889, 0.5049, 0.962], ["B", 0.8226, 0.0197, 0.5327], ["B", 0.8208, 0.886, 0.9611], ["O", 0.8275, 0.1349, 0.5383], ["B", 0.4206, 0.4067, 0.9467], ["O", 0.4182, 0.5479, 0.7395], ["B", 0.8252, 0.8612, 0.4844], ["Al", 0.1318, 0.1696, 0.8134], ["O", 0.5747, 0.9227, 0.672], ["O", 0.343, 0.5757, 0.8734], ["O", 0.5409, 0.0081, 0.5655], ["Al", 0.7474, 0.897, 0.8393], ["Al", 0.7347, 0.2283, 0.5109], ["O", 0.858, 0.3765, 0.4305], ["Al", 0.6773, 0.0889, 0.9214], ["O", 0.1005, 0.0001, 0.9659], ["N", 0.925, 0.5691, 0.9116], ["O", 0.6166, 0.2257, 0.5436], ["O", 0.323, 0.4917, 0.9472], ["Al", 0.5241, 0.8045, 0.7997], ["O", 0.3977, 0.2171, 0.5292], ["B", 0.8044, 0.5406, 0.9221], ["Al", 0.4984, 0.3223, 0.5558], ["Al", 0.377, 0.8247, 0.4974], ["N", 0.0177, 0.0588, 0.799], ["B", 0.017, 0.1999, 0.5923], ["O", 0.5053, 0.2574, 0.6049], ["B", 0.9384, 0.5263, 0.7526], ["Al", 0.4709, 0.8363, 0.5731], ["O", 0.4173, 0.2609, 0.6813], ["O", 0.0382, 0.6419, 0.9741], ["O", 0.6323, 0.1706, 0.8004], ["O", 0.836, 0.9524, 0.66], ["Al", 0.1749, 0.6358, 0.8019], ["N", 0.2573, 0.327, 0.6146], ["O", 0.3607, 0.9793, 0.9736], ["N", 0.8876, 0.8763, 0.4436], ["O", 0.7163, 0.1166, 0.6174], ["N", 0.5949, 0.9372, 0.8182], ["O", 0.3979, 0.9383, 0.8841], ["O", 0.2733, 0.1996, 0.7945], ["O", 0.0523, 0.9661, 0.6902], ["O", 0.2114, 0.6874, 0.7515], ["O", 0.7713, 0.7725, 0.8034], ["B", 0.02, 0.6166, 0.9345], ["N", 0.3953, 0.8524, 0.766], ["Al", 0.4452, 0.0585, 0.526], ["O", 0.3219, 0.7366, 0.9462], ["O", 0.7426, 0.5777, 0.5173], ["O", 0.7759, 0.5112, 0.8211], ["Al", 0.74, 0.1961, 0.8399], ["B", 0.1088, 0.6599, 0.7317], ["O", 0.2534, 0.997, 0.8351], ["Al", 0.4103, 0.4849, 0.7882], ["N", 0.3847, 0.87, 0.4442], ["O", 0.7085, 0.0086, 0.7387], ["O", 0.5855, 0.7229, 0.7569], ["N", 0.0611, 0.5429, 0.7414], ["Al", 0.9367, 0.8406, 0.6838], ["B", 0.2806, 0.6299, 0.4946], ["O", 0.5573, 0.1387, 0.8853], ["N", 0.5042, 0.7416, 0.5219], ["O", 0.9759, 0.7816, 0.6371], ["B", 0.2008, 0.2214, 0.6198], ["Al", 0.0352, 0.5395, 0.8725], ["O", 0.216, 0.2023, 0.469], ["N", 0.6521, 0.9334, 0.8979], ["O", 0.1954, 0.1863, 0.9916], ["O", 0.562, 0.4642, 0.5391], ["N", 0.5071, 0.5254, 0.8298], ["O", 0.1992, 0.1519, 0.6555], ["Al", 0.8364, 0.0333, 0.6163], ["O", 0.7785, 0.9678, 0.4999], ["N", 0.1975, 0.3725, 0.5392]]}, "structure_after_r2scan": {"lattice_angstrom": [[11.361, 0.0, 0.0], [0.0, 11.361, 0.0], [0.0, 0.0, 33.287]], "sites_fractional": [["Ge", 0.982, 0.9744, 0.4232], ["Ge", 0.2701, 0.2622, 0.4186], ["Ge", 0.9606, 0.4682, 0.442], ["Ge", 0.2703, 0.7631, 0.4222], ["Ge", 0.4781, 0.9802, 0.4297], ["Ge", 0.7572, 0.2486, 0.4174], ["Ge", 0.4888, 0.4693, 0.4309], ["Ge", 0.7741, 0.778, 0.4154], ["Ge", 0.1157, 0.3837, 0.3898], ["Ge", 0.3791, 0.1143, 0.3823], ["Ge", 0.1226, 0.8672, 0.3827], ["Ge", 0.3787, 0.6137, 0.3859], ["Ge", 0.6119, 0.3626, 0.3821], ["Ge", 0.8805, 0.1174, 0.3806], ["Ge", 0.6208, 0.8859, 0.3826], ["Ge", 0.8769, 0.6114, 0.3882], ["Ge", 0.0025, 0.2522, 0.342], ["Ge", 0.245, 0.9957, 0.3407], ["Ge", 0.9966, 0.7409, 0.3419], ["Ge", 0.2474, 0.4987, 0.3427], ["Ge", 0.4941, 0.243, 0.3388], ["Ge", 0.7492, 0.0009, 0.3391], ["Ge", 0.5003, 0.7478, 0.3422], ["Ge", 0.7449, 0.496, 0.3429], ["Ge", 0.125, 0.125, 0.2986], ["Ge", 0.375, 0.375, 0.2986], ["Ge", 0.125, 0.625, 0.2986], ["Ge", 0.375, 0.875, 0.2986], ["Ge", 0.625, 0.125, 0.2986], ["Ge", 0.875, 0.375, 0.2986], ["Ge", 0.625, 0.625, 0.2986], ["Ge", 0.875, 0.875, 0.2986], ["Ge", 0.0, 0.0, 0.256], ["Ge", 0.25, 0.25, 0.256], ["Ge", 0.0, 0.5, 0.256], ["Ge", 0.25, 0.75, 0.256], ["Ge", 0.5, 0.0, 0.256], ["Ge", 0.75, 0.25, 0.256], ["Ge", 0.5, 0.5, 0.256], ["Ge", 0.75, 0.75, 0.256], ["Ge", 0.125, 0.375, 0.2133], ["Ge", 0.375, 0.125, 0.2133], ["Ge", 0.125, 0.875, 0.2133], ["Ge", 0.375, 0.625, 0.2133], ["Ge", 0.625, 0.375, 0.2133], ["Ge", 0.875, 0.125, 0.2133], ["Ge", 0.625, 0.875, 0.2133], ["Ge", 0.875, 0.625, 0.2133], ["Ge", 0.0, 0.25, 0.1707], ["Ge", 0.25, 0.0, 0.1707], ["Ge", 0.0, 0.75, 0.1707], ["Ge", 0.25, 0.5, 0.1707], ["Ge", 0.5, 0.25, 0.1707], ["Ge", 0.75, 0.0, 0.1707], ["Ge", 0.5, 0.75, 0.1707], ["Ge", 0.75, 0.5, 0.1707], ["Ge", 0.125, 0.125, 0.128], ["Ge", 0.375, 0.375, 0.128], ["Ge", 0.125, 0.625, 0.128], ["Ge", 0.375, 0.875, 0.128], ["Ge", 0.625, 0.125, 0.128], ["Ge", 0.875, 0.375, 0.128], ["Ge", 0.625, 0.625, 0.128], ["Ge", 0.875, 0.875, 0.128], ["Ge", 0.9959, 0.0035, 0.0846], ["Ge", 0.2434, 0.255, 0.0837], ["Ge", 0.9986, 0.4983, 0.0838], ["Ge", 0.2559, 0.7455, 0.0845], ["Ge", 0.499, 0.9934, 0.0858], ["Ge", 0.7596, 0.2548, 0.0839], ["Ge", 0.4993, 0.502, 0.0853], ["Ge", 0.7452, 0.7581, 0.0874], ["Ge", 0.1236, 0.379, 0.0356], ["Ge", 0.3913, 0.1381, 0.0478], ["Ge", 0.1241, 0.8704, 0.047], ["Ge", 0.3889, 0.6332, 0.0377], ["Ge", 0.6303, 0.3819, 0.0438], ["Ge", 0.8924, 0.1444, 0.0374], ["Ge", 0.6299, 0.8852, 0.0412], ["Ge", 0.8569, 0.6208, 0.0477], ["Ge", 0.0474, 0.2321, 0.9848], ["Ge", 0.1968, 0.9935, 0.9939], ["Ge", 0.9792, 0.7512, 0.0107], ["Ge", 0.3017, 0.463, 0.0028], ["Ge", 0.519, 0.2442, 0.002], ["Ge", 0.7185, 0.0627, 0.0048], ["Ge", 0.5511, 0.7267, 0.9976], ["Ge", 0.701, 0.5509, 0.0019], ["O", 0.7143, 0.768, 0.4668], ["O", 0.783, 0.7948, 0.7082], ["B", 0.9222, 0.3064, 0.7854], ["O", 0.838, 0.598, 0.7428], ["Al", 0.5877, 0.0261, 0.7729], ["Al", 0.2584, 0.4146, 0.8532], ["Al", 0.3981, 0.3239, 0.6346], ["N", 0.3326, 0.9151, 0.536], ["B", 0.9249, 0.8887, 0.8805], ["O", 0.3759, 0.4182, 0.5706], ["O", 0.0028, 0.7736, 0.5676], ["B", 0.2593, 0.3668, 0.5724], ["O", 0.959, 0.1092, 0.6181], ["B", 0.6396, 0.4702, 0.5061], ["O", 0.5311, 0.806, 0.949], ["N", 0.4214, 0.3167, 0.7675], ["Al", 0.9421, 0.1324, 0.8968], ["Al", 0.2638, 0.6169, 0.9168], ["Al", 0.7334, 0.7086, 0.7491], ["B", 0.0766, 0.2875, 0.8926], ["O", 0.0167, 0.2329, 0.489], ["B", 0.6354, 0.8459, 0.93], ["O", 0.706, 0.1849, 0.4608], ["O", 0.4444, 0.0411, 0.7522], ["Al", 0.4103, 0.6137, 0.6443], ["Al", 0.3857, 0.3826, 0.7125], ["B", 0.2767, 0.9464, 0.8741], ["N", 0.1182, 0.9041, 0.6098], ["O", 0.1293, 0.1534, 0.5855], ["O", 0.1099, 0.6222, 0.9075], ["N", 0.6176, 0.1488, 0.9722], ["Al", 0.6963, 0.9242, 0.6923], ["Al", 0.566, 0.2967, 0.7889], ["B", 0.0935, 0.9533, 0.9213], ["N", 0.2061, 0.9261, 0.9083], ["N", 0.9845, 0.9758, 0.8983], ["B", 0.9148, 0.825, 0.5483], ["Al", 0.2542, 0.8551, 0.8003], ["B", 0.3057, 0.2584, 0.7675], ["N", 0.435, 0.6635, 0.5938], ["B", 0.8204, 0.4768, 0.5071], ["Al", 0.2896, 0.295, 0.5008], ["O", 0.0587, 0.194, 0.8636], ["N", 0.8732, 0.4046, 0.7653], ["N", 0.943, 0.466, 0.4986], ["N", 0.3874, 0.7237, 0.6808], ["N", 0.8592, 0.808, 0.8639], ["O", 0.7001, 0.5357, 0.8923], ["O", 0.7864, 0.1596, 0.8908], ["O", 0.4117, 0.4609, 0.661], ["O", 0.9794, 0.831, 0.7899], ["Al", 0.5271, 0.9796, 0.866], ["Al", 0.346, 0.8712, 0.9363], ["O", 0.0456, 0.2952, 0.7839], ["N", 0.4074, 0.3488, 0.9838], ["O", 0.0487, 0.745, 0.7087], ["N", 0.0245, 0.2369, 0.9309], ["Al", 0.4144, 0.8759, 0.6658], ["O", 0.1479, 0.9211, 0.7663], ["O", 0.3513, 0.297, 0.8602], ["O", 0.2114, 0.7354, 0.8272], ["O", 0.7977, 0.0292, 0.825], ["Al", 0.2896, 0.1484, 0.6973], ["Al", 0.0782, 0.0223, 0.6436], ["O", 0.0105, 0.6049, 0.8254], ["Al", 0.5898, 0.1267, 0.5878], ["B", 0.7559, 0.4378, 0.78], ["N", 0.2318, 0.4715, 0.8006], ["O", 0.4915, 0.3778, 0.9176], ["O", 0.3334, 0.5396, 0.5094], ["N", 0.8588, 0.2188, 0.8081], ["B", 0.3795, 0.9476, 0.7407], ["O", 0.7379, 0.8024, 0.9494], ["O", 0.0676, 0.0444, 0.4614], ["O", 0.965, 0.2786, 0.5703], ["O", 0.6568, 0.3908, 0.7638], ["O", 0.7848, 0.0072, 0.9575], ["O", 0.3618, 0.3543, 0.453], ["O", 0.4992, 0.0381, 0.4773], ["O", 0.8858, 0.8676, 0.9946], ["B", 0.0901, 0.1565, 0.4727], ["O", 0.7404, 0.3797, 0.5062], ["O", 0.4534, 0.7192, 0.8424], ["B", 0.8898, 0.0949, 0.8071], ["Al", 0.6397, 0.4871, 0.8472], ["B", 0.4255, 0.6043, 0.8479], ["N", 0.1161, 0.3981, 0.8794], ["N", 0.5868, 0.524, 0.4687], ["Al", 0.0319, 0.343, 0.5269], ["Al", 0.4916, 0.2801, 0.8765], ["N", 0.2353, 0.7149, 0.4749], ["B", 0.0351, 0.9334, 0.7854], ["Al", 0.1382, 0.4007, 0.7581], ["O", 0.3733, 0.8962, 0.6141], ["Al", 0.6205, 0.6721, 0.4924], ["O", 0.8575, 0.9332, 0.5643], ["Al", 0.1548, 0.8758, 0.7149], ["Al", 0.4417, 0.5703, 0.5499], ["N", 0.2408, 0.2955, 0.7297], ["Al", 0.4226, 0.6902, 0.7314], ["O", 0.6191, 0.3233, 0.8452], ["B", 0.0295, 0.8138, 0.6068], ["O", 0.8812, 0.7859, 0.5121], ["Al", 0.2512, 0.9142, 0.5829], ["N", 0.3025, 0.9671, 0.704], ["Al", 0.9076, 0.7257, 0.8186], ["O", 0.7689, 0.502, 0.9584], ["B", 0.812, 0.006, 0.5317], ["B", 0.8091, 0.8874, 0.9647], ["O", 0.8211, 0.1213, 0.5366], ["B", 0.4104, 0.401, 0.9448], ["O", 0.4013, 0.5325, 0.738], ["B", 0.8156, 0.8502, 0.4833], ["Al", 0.1071, 0.1685, 0.8106], ["O", 0.5608, 0.9124, 0.6695], ["O", 0.328, 0.5634, 0.8721], ["O", 0.5308, 0.9999, 0.5645], ["Al", 0.7387, 0.883, 0.8326], ["Al", 0.7289, 0.2174, 0.5104], ["O", 0.8497, 0.3725, 0.4249], ["Al", 0.6712, 0.0851, 0.9199], ["O", 0.0748, 0.9687, 0.9621], ["N", 0.9125, 0.5664, 0.91], ["O", 0.611, 0.2168, 0.5427], ["O", 0.3132, 0.4862, 0.946], ["Al", 0.5094, 0.7892, 0.7985], ["O", 0.3921, 0.2073, 0.5268], ["B", 0.7905, 0.5384, 0.9185], ["Al", 0.4919, 0.3121, 0.5545], ["Al", 0.3715, 0.8136, 0.4954], ["N", 0.0035, 0.0503, 0.7965], ["B", 0.0094, 0.1856, 0.589], ["O", 0.4964, 0.2466, 0.6036], ["B", 0.9195, 0.5107, 0.7469], ["Al", 0.4577, 0.82, 0.5719], ["O", 0.4039, 0.2442, 0.6803], ["O", 0.0211, 0.6691, 0.9686], ["O", 0.6134, 0.1562, 0.7998], ["O", 0.8226, 0.9444, 0.6591], ["Al", 0.1585, 0.6199, 0.8002], ["N", 0.2493, 0.3124, 0.6118], ["O", 0.3425, 0.964, 0.98], ["N", 0.8813, 0.8671, 0.4429], ["O", 0.7092, 0.11, 0.6155], ["N", 0.5828, 0.9213, 0.8177], ["O", 0.3963, 0.9319, 0.8883], ["O", 0.2522, 0.189, 0.7948], ["O", 0.0402, 0.9536, 0.6889], ["O", 0.1908, 0.675, 0.7502], ["O", 0.7635, 0.7593, 0.7984], ["B", 0.0057, 0.622, 0.9314], ["N", 0.3814, 0.8337, 0.7643], ["Al", 0.4363, 0.047, 0.525], ["O", 0.3157, 0.726, 0.9461], ["O", 0.7373, 0.567, 0.5152], ["O", 0.7534, 0.5067, 0.8135], ["Al", 0.7252, 0.1845, 0.8381], ["B", 0.0899, 0.6461, 0.7297], ["O", 0.2597, 0.9715, 0.8354], ["Al", 0.3929, 0.4704, 0.7866], ["N", 0.3838, 0.8587, 0.4423], ["O", 0.6898, 0.9968, 0.7374], ["O", 0.5725, 0.7081, 0.7554], ["N", 0.0441, 0.5276, 0.7379], ["Al", 0.9216, 0.8299, 0.6824], ["B", 0.2761, 0.6175, 0.4911], ["O", 0.5529, 0.1336, 0.8831], ["N", 0.496, 0.7292, 0.5206], ["O", 0.9605, 0.7717, 0.6356], ["B", 0.192, 0.2064, 0.6167], ["Al", 0.0238, 0.5281, 0.8721], ["O", 0.2111, 0.1961, 0.4665], ["N", 0.6415, 0.9317, 0.9004], ["O", 0.1795, 0.1488, 0.9989], ["O", 0.5569, 0.453, 0.5374], ["N", 0.4895, 0.5137, 0.8278], ["O", 0.19, 0.137, 0.6524], ["Al", 0.8265, 0.0236, 0.6152], ["O", 0.7662, 0.9548, 0.4989], ["N", 0.1895, 0.3606, 0.5367]]}, "definitions": "The barrier for holes is the channel's valence edge less the insulator's, and that for electrons is the insulator's conduction edge less the channel's. By our own rule, the glass's valence edge passes over one filled level for every 20 anions, which in oxides usually puts it 0.2 to 0.7 eV under the highest, and with nitrogen can put it further. Its conduction edge passes over up to as many empty levels that are spread over fewer than ten atoms.", "notes_on_the_results": {"why_null": "Most of this design's stacks have no gap, so charge can cross their interfaces and pin the line-up. The mean barriers are left null, as are those of each stack with no gap."}, "run_times": ["r²SCAN and HSE06 on the channel's crystal in our DFT code (8 atoms): 44 s on 16 vCPUs (Intel Xeon).", "melt, quench and vibrations of the glass with PET-MAD, 6 runs (138 atoms): 2,844 to 3,070 s each on 4 vCPUs (AMD EPYC).", "r²SCAN relaxation of the glass in our DFT code, 6 runs (138 atoms): 166 to 634 s each on 16 vCPUs (AMD EPYC, Intel Xeon).", "levels of the glass in our DFT code, once with HSE06 and twice with dielectric-dependent PBE0, 6 runs (138 atoms): 172 to 246 s each on 16 vCPUs (AMD EPYC, Intel Xeon).", "melt and quench of the insulator on the channel with PET-MAD, 10 runs (268 atoms): 653 to 1,098 s each on 16 vCPUs (Intel Xeon).", "r²SCAN relaxation of the stack in our DFT code, 10 runs (268 atoms): 313 to 1,030 s each on 16 vCPUs (AMD EPYC, Intel Xeon)."]}